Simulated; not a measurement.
{"step": "CH2CCHC* → CH2CCC* + H*", "face": "NiSi(111)", "about": "Part of a network of reactions for the thermal atomic layer deposition of NiSi on itself. The slab was cut from the crystal at rev-vdW-DF2's lattice (a = 5.156, b = 3.364, c = 5.600 Å), and is 8.2 Å thick, with its lowest 57% of atoms held and Ni and Si outermost. In rev-vdW-DF2 it had the lowest surface energy, by only 1 to 3%, of 39 endings of 9 low-index faces that aren't polar, each in its smallest cell, at chemical potentials midway between those of the film's equilibria with its two neighbouring solids. In rev-vdW-DF2's tests of this slab with Cl, CO and an adatom, a finer k-mesh than the energies' moved an energy of adsorption by up to 0.01 eV (0.8%), a wider cell (where the site was the same) by 0.009 eV (0.7%), and more held layers by 0.03 eV (2.3%), where the percentages are of those energies' mean size.", "method": "Plane-wave PAW DFT in our DFT code. rev-vdW-DF2 made the structures and vibrations, from starts that learned potentials proposed, and r²SCAN+rVV10, optB88-vdW and RPBE are single points on those structures. optB88-vdW is close kin to rev-vdW-DF2, so their agreement shows little, and RPBE has no dispersion, so it binds large fragments too weakly. A star marks what is adsorbed. Each fragment is alone in its cell on a clean face, where a film that grows is crowded and rough. Energies are electronic, with no zero-point energy unless they say so. The slab is Ni42Si48, with its lowest 51 atoms held, in a cell of 1.16 nm² by 25 Å, with a dipole correction. Its k-mesh is 2×2 shifted for structures and 3×3 shifted for energies, which are extrapolated from a Gaussian smearing of 0.2 eV. Each energy had a search for lower electronic states. rev-vdW-DF2's also tested for a magnet, and the other methods have spin only where it found one. Wavenumbers are with the slab held still, so by the reduced mass the stretch of a bond to one of its atoms is too low, by up to about half where that atom is much the lighter. Reactants and products are each at their lowest found, and apart, from runs that aren't among those timed here. Atoms count as bonded within 1.22 times the sum of their covalent radii plus 0.1 Å, and hollows of different stacking aren't told apart.", "search": "The learned potential PET-MAD began 18 scans and 40 guesses with the bonds half made, and refined the lowest, which it also tried at 24 other places. Another learned potential climbed from 32 copies of the lowest tops. DFT tried 1 of the lowest paths, and a lower one may exist. Moves between sites and conformers are taken to be faster than the step. One calculator jumped between all these structures, which is the likely cause of any warning on its trajectory's energy.", "known_errors": ["Against 15 barriers of small molecules on Ru, Rh, Ir and NiAl, derived from measurements (three are those of functionals that match molecular beams, one of them RPBE), the mean absolute error was 0.41 eV (46% of the mean size) in rev-vdW-DF2, 0.50 (55%) in r²SCAN+rVV10, 0.35 (39%) in optB88-vdW and 0.16 (18%) in RPBE. On average rev-vdW-DF2 put the 7 from the gas 0.56 eV (77%) too low, the 5 splittings on the surface 0.29 eV (31%) too low and the 3 recombinations 0.28 eV (22%) too high. In rev-vdW-DF2, 29 differences between them of over 0.2 eV (0.87 on average) were 58% off, and 86% had the right sign. So rev-vdW-DF2 missed our pass mark (0.2 eV and 25%, with differences under 50% off and 85% right in sign). RPBE met it. Trends between faces are barely tested. No measured case had a halogen, a precursor or a large ligand, or was on Mo or a silicide.", "A random 162 steps were searched again on PET-MAD alone, about three times as hard and from another seed. In rev-vdW-DF2 its top was over 0.1 eV lower (about 14% of a typical barrier) in 24, and that much higher in 11. Only 10 of the lower ones were converged saddles that lead to the products, and those were at most 0.5 eV lower.", "As a test of the program alone, VASP made r²SCAN+rVV10 single points on the same structures for 1099 steps of smaller fragments without spin. Its barriers differed from our DFT code's by a mean 0.004 eV (0.6% of their mean size), and by at most 0.03."], "outcome": "The top is a saddle that was converged on DFT's forces, with a negative curvature along its mode. DFT relaxations from its two sides gave the structures before and after it. Those could stop at 0.05 eV/Å, so either may be a shelf and no true minimum.", "top_above_the_reactants_eV": {"rev-vdW-DF2": 1.5, "r²SCAN+rVV10": 1.46, "optB88-vdW": 1.57, "RPBE": 1.64, "range": "0.18 eV, 12% of their mean size (0.11 eV without RPBE)"}, "reaction_energy_eV": {"rev-vdW-DF2": -0.2, "r²SCAN+rVV10": -0.38, "optB88-vdW": -0.2, "RPBE": -0.08, "range": "0.30 eV, 140% of their mean size (0.18 eV without RPBE)", "signs": "agree"}, "rates": {"about": "By transition-state theory, at kT/h over the highest in free energy of the top and the two sides, with no tunnelling, diffusion or count of equivalent paths. Where two fragments meet, a constant is per site, and is to be multiplied by both coverages. The adsorbate's atoms vibrate harmonically on a rigid slab, with imaginary modes and those under 50 cm⁻¹ raised to that, which understates the entropy of what is loosely bound.", "°C": [200, 300, 400], "forward": {"rev-vdW-DF2_zero_point_change_to_the_top_eV": -0.15, "rev-vdW-DF2_prefactor_over_the_top_at_300_°C_per_s": "1.3e+13", "log10_rate_constant_per_s": {"rev-vdW-DF2": [-1.3, 1.3, 3.1], "r²SCAN+rVV10": [-0.8, 1.7, 3.4], "optB88-vdW": [-2.1, 0.7, 2.6], "RPBE": [-2.8, 0.1, 2.1], "range": [2.0, 1.6, 1.3], "range_without_RPBE": [1.3, 1.0, 0.8]}}, "backward": {"rev-vdW-DF2_zero_point_change_to_the_top_eV": -0.07, "rev-vdW-DF2_prefactor_over_the_top_at_300_°C_per_s": "1.3e+13", "log10_rate_constant_per_s": {"rev-vdW-DF2": [-4.4, -1.2, 0.9], "r²SCAN+rVV10": [-5.8, -2.4, -0.1], "optB88-vdW": [-5.1, -1.9, 0.4], "RPBE": [-4.6, -1.4, 0.8], "range": [1.4, 1.2, 1.0], "range_without_RPBE": [1.4, 1.2, 1.0]}}}, "in_rev-vdW-DF2": {"apart": {"CH2CCHC*": "C to 1 Ni and 2 Si; C to 1 Si; C to 1 Ni and 1 Si; C to 1 Ni", "CH2CCC*": "C to 1 Ni and 2 Si; C to 1 Ni and 1 Si (×2); C to 1 Ni", "H*": "H to 1 Si"}, "along_the_path": {"before": {"eV_against_the_top_on_the_structures_mesh": -1.51, "parting_C2–H3_Å": 1.1, "bonded": "C to 1 Ni and 2 Si; C to 1 Si; C to 1 Ni and 1 Si; C to 1 Ni"}, "top": {"eV_against_the_top_on_the_structures_mesh": 0.0, "parting_C2–H3_Å": 1.7, "bonded": "C to 1 Ni and 2 Si; C to 1 Ni and 1 Si (×2); H to 1 Si; C to 1 Ni"}, "after": {"eV_against_the_top_on_the_structures_mesh": -1.25, "parting_C2–H3_Å": 2.89, "bonded": "C to 1 Ni and 2 Si; C to 1 Ni and 1 Si (×2); H to 1 Ni and 1 Si; C to 1 Ni"}}, "at_the_top": {"bonds_to_the_slab_Å": {"C1–Si(s)": [1.89, 1.89], "C1–Ni(s)": [2.09], "C2–Ni(s)": [2.15], "C2–Si(s)": [2.2], "H3–Si(s)": [1.57], "C4–Si(s)": [1.89], "C4–Ni(s)": [2.09], "C5–Ni(s)": [2.11]}, "own_bonds_Å": {"C1–C2": 1.39, "C2–C4": 1.45, "C4–C5": 1.41, "C5–H6": 1.09, "C5–H7": 1.09}, "bader_charge_e": -2.81, "bader_charges_e": {"C1": -1.34, "C2": -0.33, "H3": -0.41, "C4": -0.71, "C5": -0.12, "H6": 0.05, "H7": 0.04}, "work_function_eV": {"clean": 4.92, "with_it": 4.57}, "d_band_centre_of_the_bonded_atoms_when_clean_eV": -2.1, "largest_move_of_a_slab_atom_Å": 0.54, "wavenumbers_cm-1": "903i 189 242 312 347 392 474 527 602 609 684 717 868 877 1103 1239 1361 1439 1780 3024 3117", "structure_Å": "C1 0.00 0.00 0.25; C2 -0.21 -1.35 0.48; H3 1.02 -2.04 1.43; C4 -1.41 -2.10 0.79; C5 -2.32 -1.67 1.79; H6 -3.00 -2.38 2.26; H7 -2.11 -0.77 2.37; Ni(s) 0.67 -1.01 -1.44; Si(s) -1.54 0.39 -0.76; Si(s) 1.68 0.74 -0.21; Si(s) 1.61 -2.51 0.05; Si(s) -1.73 -3.65 -0.23; Ni(s) -3.16 -1.40 -0.13"}}, "run_times": ["a search for a fragment's poses with the learned potential PET-MAD (97 atoms): 676 s on 16 vCPUs (AMD EPYC).", "a search for a step's saddles with the learned potential PET-MAD (97 atoms): 909 s on 16 vCPUs (AMD EPYC).", "rev-vdW-DF2 search for a saddle and its ends in our DFT code, with the learned potential PET-MAD choosing the steps (97 atoms): 557 s on 16 vCPUs (AMD EPYC).", "rev-vdW-DF2 relaxation of a slab in our DFT code (90 atoms): 40 s on 16 vCPUs (AMD EPYC).", "rev-vdW-DF2 single point on a slab in our DFT code, with a search for lower electronic states, 3 runs (90 to 97 atoms): 27 to 335 s each on 16 vCPUs (AMD EPYC).", "r²SCAN+rVV10 single point on a slab in our DFT code, with a search for lower electronic states, 2 runs (90 to 97 atoms): 126 to 207 s each on 16 vCPUs (AMD EPYC).", "optB88-vdW single point on a slab in our DFT code, with a search for lower electronic states, 2 runs (90 to 97 atoms): 44 s each on 16 vCPUs (AMD EPYC).", "RPBE single point on a slab in our DFT code, with a search for lower electronic states, 2 runs (90 to 97 atoms): 29 to 57 s each on 16 vCPUs (AMD EPYC).", "searches for saddles and their ends with a learned potential, and not DFT (97 atoms): 12 s on one shared H100.", "rev-vdW-DF2 force constants of an adsorbate by finite differences in our DFT code, 2 runs (97 atoms): 319 to 376 s each on 16 vCPUs (AMD EPYC)."]}